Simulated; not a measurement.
{"formula": "SrCaGa4O8", "space_group": "Imm2", "property": "band gap", "method": {"name": "HSE06, without phonons or spin–orbit coupling, but for the values that name the coupling", "program": "dft"}, "values": {"band_gap_eV": 4.76, "gap_type": "direct", "valence_top_at": "Γ", "conduction_bottom_at": "Γ", "least_direct_gap_eV": 4.76, "band_gap_with_spin_orbit_eV": 4.76}, "structure": {"cell": {"a": 8.07, "b": 9.107, "c": 5.145}, "sites": [["Sr", "2a", 0, 0, 0], ["Ca", "2b", 0, 0.5, 0.4374], ["Ga", "8e", 0.2124, 0.333, 0.9683], ["O", "4c", 0.1871, 0, 0.5943], ["O", "4d", 0, 0.3252, 0.0955], ["O", "8e", 0.2104, 0.3398, 0.6103]], "relaxed_in": "r²SCAN", "starting_structure": "a calculated one, made by putting other elements into a structure from the Materials Project or the Crystallography Open Database and relaxing it with the learned potential PET-OMat"}, "ground_state": {"method": "r²SCAN", "program": "dft", "energy_above_hull_meV_per_atom": 12, "band_gap_eV": 3.67, "magnetic_order": "none"}, "notes_on_the_results": {"notes": ["Spin–orbit coupling doesn't change the gap in r²SCAN on this structure, and so is taken not to change HSE06's."], "on_the_method": {"known_error": "In our tests on crystals other than halides to which it gave 4 to 6 eV, HSE06 missed 14 measured band gaps by 0.4 eV on average, nearly always too narrow, and 28 edges of absorption by as much, either way."}}, "run_times": {"this_property": ["HSE06 single point with band energies (14 atoms, 32 k-points, bands at 1 k-point): 23 s on 16 vCPUs (AMD EPYC).", "r²SCAN+SOC single point with band energies (14 atoms, 45 k-points, with a search for the band edges over many further k-points): 35 s on 16 vCPUs (AMD EPYC).", "Together these used 15 vCPU-minutes.", "Of these, the runs added for a study of the band edges with spin–orbit coupling (methods run: r²SCAN+SOC) used 9.3 vCPU-minutes.", "A calculation may also rest on runs that weren't added for it."]}}